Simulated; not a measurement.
{"formula": "Sr2Fe3O3S2", "space_group": "Pbam", "property": "orbital make-up of the electronic states", "method": {"name": "r²SCAN, with Löwdin's projections of the states", "program": "our DFT code", "known_error": "In our tests on 61 crystals, our DFT code and VASP agreed within 0.05 eV on a centre and 1 point on a share nine times in ten, but another choice of orbitals often changes a share by 10 to 60% of itself, and typically moves a centre by 0.1 eV, or by 0.3 for an early metal's d and 0.7 for a metal's p."}, "notes": ["Our DFT code projects the states on free atoms' orbitals, made orthogonal by Löwdin's method, and our own script averages over energy, so counts and shares are approximate.", "A shell's centre is the mean energy of the middle 80% of its filled states, over all its element's atoms, and its marks are the means around their 10% and 90% points. Its count includes its share of the bonds, so a formally empty shell has one too.", "What a shell has below the lowest energy that is counted, as in the 2s bands of N, O and F, is left out, so its count can be short.", "Energies are from the valence-band top, and states are counted down to −12 eV. A shell may have gaps between its marks, so its centre is a mean and needn't be a level. Weight in a distant band can pull a mark far out, and the centre too.", "The shares of the highest filled and the lowest empty state are means over any states that are degenerate with them. Those within 0.3 eV can differ, since a flatter band nearby can outweigh that state.", "The rest of the states lies in shells that aren't named, such as most elements' outer s, or in no orbital, as between the atoms. Most metals' empty p shells aren't projected on, so their neighbours' counts and shares take in part of that weight.", "The empty d shell of Sr is projected on for the shares, and not for the counts.", "The d shell of Sr is wide enough to take in part of the neighbours' states, so its weight in the filled states can be too high.", "The remaining notes are on the crystal's structure and ground state.", "r²SCAN can choose the wrong magnetic order, or give one to a crystal that really has none.", "r²SCAN puts the magnetic metals Cr, Fe and Co too low in energy beside many of their compounds, so this crystal's energy above the hull may be too high."], "caution": "The crystal's structure or ground state is in some doubt; see the notes after the results.", "values": {"filled_shells": {"Fe 3d": {"electrons_per_atom": 6.3, "centre_eV": -3.19, "lower_mark_eV": -5.9, "upper_mark_eV": -0.5}, "O 2p": {"electrons_per_atom": 5.3, "centre_eV": -4.73, "lower_mark_eV": -6.8, "upper_mark_eV": -2.2}, "S 3p": {"electrons_per_atom": 5.2, "centre_eV": -3.74, "lower_mark_eV": -5.7, "upper_mark_eV": -1.6}}, "shares_within_0.3_eV_of_the_valence_band_top_percent": {"Fe 3d": 86, "O 2p": 7, "S 3p": 3, "Sr 4d": 2, "the rest": 2}, "shares_within_0.3_eV_of_the_conduction_band_bottom_percent": {"Fe 3d": 87, "O 2p": 5, "S 3p": 3, "Sr 4d": 2, "the rest": 3}, "shares_of_the_highest_filled_state_percent": {"Fe 3d": 85, "O 2p": 6, "S 3p": 4, "Sr 4d": 2, "the rest": 2}, "shares_of_the_lowest_empty_state_percent": {"Fe 3d": 85, "O 2p": 5, "Sr 4d": 3, "S 3p": 3, "the rest": 4}}, "structure": {"cell": {"a": 7.653, "b": 9.904, "c": 3.922}, "sites": [["Sr", "4g", 0.0909, 0.3417, 0], ["Fe", "2a", 0, 0, 0], ["Fe", "4h", 0.2469, 0.5851, 0.5], ["O", "2d", 0, 0.5, 0.5], ["O", "4g", 0.2325, 0.091, 0], ["S", "4h", 0.1008, 0.8404, 0.5]], "relaxed_in": "r²SCAN", "starting_structure": "a calculated one from the Open Quantum Materials Database"}, "ground_state": {"method": "r²SCAN", "program": "our DFT code", "energy_above_hull_meV_per_atom": 74, "magnetic_order": "antiferromagnetic"}, "notes_on_the_results": {"notes": ["The remaining notes are on the crystal's structure and ground state.", "In its magnetic order, a distortion shifts atoms by up to 0.08 Å, which is averaged out in the structure that is given.", "Without a U, the gap in r²SCAN of a compound with moments on an open d shell can be several times too narrow."]}, "run_times": {"this_property": ["Our DFT code, r²SCAN single point with density of states, 2 runs (40 atoms, 5×5×5 k-mesh, 9×9×9 k-mesh for the density of states, spin-polarised): 9.8 to 10 min each on 16 vCPUs (AMD EPYC).", "Of these, the runs added for the analysis of the shells (methods run: r²SCAN) used 2.7 vCPU-hours.", "Of these, the runs added for the analysis of the band edges (methods run: r²SCAN) used 2.6 vCPU-hours.", "A calculation may also rest on runs that weren't added for it."]}}